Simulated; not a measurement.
{"formula": "Ti3Rh4Au", "space_group": "P4/mmm", "property": "relaxed structure and formation energy", "method": {"name": "r²SCAN", "program": "dft", "known_error": "On alloys and other crystals with few anions or none in our tests, it missed measured formation enthalpies by 0.05 eV per atom and volumes by 1.5% on average. Its competing phases and elements may have used any of our builds. Put on one zero, their energies agreed within 0.13 meV per atom in nine of ten, but about one magnetic run in fifty ended in another state."}, "notes": ["A learned potential took the relaxation's first steps, and DFT finished it. No distortion of lower symmetry was looked for, except any that an order of spins or orbitals brings, so the crystal may be unstable against one.", "The values with spin–orbit coupling rest on a further run, with no atom moved. All the others leave it out.", "The hull is built from a list of measured and predicted phases of these elements, in the same method. Most of those were relaxed by a learned potential and then loosely by DFT, which in a few left the potential's cell as it was.", "In our tests the cohesive energies of 22 transition metals missed by 0.4 eV per atom on average, and a compound carries its elements' errors in proportion.", "The states at the Fermi level are averaged over about 0.1 eV.", "A label such as Ti1 counts that element's sites, in the structure's order.", "The formation energy is relative to ω-Ti (lower in r²SCAN than its usual form), fcc Rh and fcc Au."], "structure": {"cell": {"a": 4.226, "c": 6.68}, "sites": [["Ti", "1a", 0, 0, 0], ["Ti", "1b", 0, 0, 0.5], ["Ti", "1c", 0.5, 0.5, 0], ["Rh", "4i", 0, 0.5, 0.2253], ["Au", "1d", 0.5, 0.5, 0.5]], "relaxed_in": "r²SCAN", "before_relaxation": {"source": "a calculated one from the Alexandria database", "space_group": "P4/mmm", "cell": {"a": 4.241, "c": 6.78}, "sites": [["Ti", "1a", 0, 0, 0], ["Ti", "1b", 0, 0, 0.5], ["Ti", "1c", 0.5, 0.5, 0], ["Rh", "4i", 0, 0.5, 0.2257], ["Au", "1d", 0.5, 0.5, 0.5]]}}, "values": {"formation_energy_eV_per_atom": -0.714, "energy_above_hull_meV_per_atom": 59, "cohesive_energy_eV_per_atom": 5.62, "band_gap_eV": 0.0, "states_at_fermi_level_per_eV_per_atom": 0.51, "unenhanced_sommerfeld_coefficient_mJ_per_K2_per_mol_of_atoms": 1.19, "density_g_per_cm3": 10.47, "volume_Å3_per_atom": 14.91, "magnetic_order": "none", "formation_energy_with_spin_orbit_eV_per_atom": -0.719, "band_gap_with_spin_orbit_eV": 0.0, "states_at_fermi_level_with_spin_orbit_per_eV_per_atom": 0.5, "dimensions_of_bonding": 3, "is_polar": false, "nearest_neighbours_Å": {"Ti–Rh": 2.59, "Rh–Au": 2.8}, "neighbours": {"Ti1": "8 Rh at 2.59 Å and 6 Ti (4 at 2.99 and 2 at 3.34 Å)", "Ti2": "8 Rh at 2.80 Å, 4 Au at 2.99 Å and 2 Ti at 3.34 Å", "Ti3": "8 Rh at 2.59 Å and 4 Ti at 2.99 Å", "Rh": "6 Ti (4 at 2.59 and 2 at 2.80 Å), 2 Au at 2.80 Å and 5 Rh (4 at 2.99 and 1 at 3.01 Å)", "Au": "8 Rh at 2.80 Å and 4 Ti at 2.99 Å"}, "lowest_mixture_of_other_formulas": [{"formula": "Ti3Rh5", "space_group": "Pbam", "share_of_atoms": 0.667, "formation_energy_eV_per_atom": -0.838, "structure_is_from": "the Materials Project"}, {"formula": "TiAu2", "space_group": "Cmcm", "share_of_atoms": 0.188, "formation_energy_eV_per_atom": -0.489, "structure_is_from": "our own calculations"}, {"formula": "Ti3Rh4", "space_group": "P-1", "share_of_atoms": 0.146, "formation_energy_eV_per_atom": -0.841, "structure_is_from": "our own calculations"}], "energy_above_that_mixture_meV_per_atom": 59}, "notes_on_the_results": {"notes": ["Another structure of this formula, one built by analogy with a form of LiTi₃Rh₄, in space group R-3m, lies 38 meV per atom below the crystal. That structure has a formation energy of −0.752 eV per atom and 14.8 Å³ per atom, and is listed with 8 atoms in its primitive cell. On its own mesh of k-points, that structure's gap is zero in r²SCAN.", "No lower state came from starting with parallel or opposed spins."]}, "run_times": {"relaxation_and_ground_state": ["The learned potential PET-MAD, first guess at the structure, which DFT may not use (8 atoms): 9 s on 4 vCPUs (AMD EPYC).", "r²SCAN single point, 10 runs (8 atoms): from 6 s (294 k-points, light settings) to 18 s (294 k-points, spin-polarised, light settings) on 4 vCPUs, summing to 2.4 min.", "r²SCAN single point, 2 runs (16 atoms, 144 k-points, spin-polarised, light settings): 7 to 11 s each on 16 vCPUs (AMD EPYC).", "r²SCAN relaxation (8 atoms, 384 k-points, 6 steps): 44 s on 4 vCPUs (Intel Xeon).", "r²SCAN single point with band energies (8 atoms, 384 k-points, bands at 186 k-points): 26 s on 4 vCPUs (Intel Xeon).", "r²SCAN single point with density of states (8 atoms, 245 k-points, 1,960-point k-mesh for the density of states): 20 s on 4 vCPUs (Intel Xeon).", "r²SCAN+SOC single point with density of states (8 atoms, 245 k-points, 1,960-point k-mesh for the density of states): 18 s on 16 vCPUs (AMD EPYC).", "Together these used 26 vCPU-minutes."]}}